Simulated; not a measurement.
{"formula": "Sr2PdZn4Ga3", "space_group": "P-4m2", "property": "electric field gradients and quadrupole couplings", "method": {"name": "r²SCAN", "program": "our DFT code", "known_error": "In our tests on 74 crystals, 83 quadrupole couplings of various elements lay typically 10% from the measured ones, and within 25% four times in five, though small ones can be far off."}, "notes": ["The gradients are for atoms at rest. Vzz is the tensor's principal value of largest size. A coupling is the size of eQVzz/h, for the isotope's tabulated quadrupole moment Q (Stone, IAEA, INDC(NDS)-0833, 2021). A site's number counts its element's sites in the structure's order.", "The gradient at Pd is what is left of large parts that cancel. In our repeats of gradients over 0.3 × 10²¹ V/m² that passed our other checks, our DFT code's and VASP's sizes differed by over a quarter at 3 of 36 sites of Pd and 12 of 55 of Pt.", "At Sr, Pd, Zn1, Zn2 and Zn3, a coarser mesh of k-points may change the gradient by up to a quarter, or by 0.04 × 10²¹ V/m² where it is small."], "values": {"sites": {"Sr": {"Vzz_1e21_V_per_m2": -0.96, "asymmetry": 0.62, "isotope": "87Sr", "quadrupole_coupling_size_MHz": 7.1, "highest_NQR_line_MHz": 1.15}, "Pd": {"Vzz_1e21_V_per_m2": 7.17, "asymmetry": 0.0, "isotope": "105Pd", "quadrupole_coupling_size_MHz": 114, "highest_NQR_line_MHz": 34.3}, "Zn1": {"Vzz_1e21_V_per_m2": -1.97, "asymmetry": 0.0, "isotope": "67Zn", "quadrupole_coupling_size_MHz": 5.81, "highest_NQR_line_MHz": 1.74}, "Zn2": {"Vzz_1e21_V_per_m2": -1.74, "asymmetry": 0.0, "isotope": "67Zn", "quadrupole_coupling_size_MHz": 5.15, "highest_NQR_line_MHz": 1.54}, "Zn3": {"Vzz_1e21_V_per_m2": 1.17, "asymmetry": 0.62, "isotope": "67Zn", "quadrupole_coupling_size_MHz": 3.44, "highest_NQR_line_MHz": 0.969}, "Ga1": {"Vzz_1e21_V_per_m2": -1.63, "asymmetry": 0.0, "Vzz_axis": "along c", "isotope": "69Ga", "quadrupole_coupling_size_MHz": 6.76, "highest_NQR_line_MHz": 3.38}, "Ga2": {"Vzz_1e21_V_per_m2": 1.19, "asymmetry": 0.33, "Vzz_axis": "along c (towards a neighbouring Zn)", "isotope": "69Ga", "quadrupole_coupling_size_MHz": 4.91, "highest_NQR_line_MHz": 2.5}}}, "structure": {"cell": {"a": 4.356, "c": 10.561}, "sites": [["Sr", "2g", 0, 0.5, 0.2477], ["Pd", "1a", 0, 0, 0], ["Zn", "1c", 0.5, 0.5, 0.5], ["Zn", "1d", 0, 0, 0.5], ["Zn", "2g", 0, 0.5, 0.8744], ["Ga", "1b", 0.5, 0.5, 0], ["Ga", "2g", 0, 0.5, 0.632]], "relaxed_in": "r²SCAN", "starting_structure": "a calculated one from the Alexandria database"}, "ground_state": {"method": "r²SCAN", "program": "our DFT code", "energy_above_hull_meV_per_atom": 44, "magnetic_order": "none"}, "notes_on_the_results": {"notes": ["By Löwdin's projections, Ga1's p orbital along the axis of Vzz holds 0.96 electrons, and the two across it 0.95 each on average; Ga2's p orbital along the axis of Vzz holds 0.99 electrons, and the two across it 1.01 each on average. These counts move charge from anions to cations, so they compare only between sites with like neighbours, and to about 0.03 electron. In our tests an imbalance of under 0.2 electron followed the gradient poorly."]}, "run_times": {"this_property": ["Our DFT code, r²SCAN single point with electric field gradients, 2 runs (10 atoms): 13 s (968 k-points) and 27 s (1,960 k-points) on 16 vCPUs (AMD EPYC).", "Our DFT code, r²SCAN single point (10 atoms, 432 k-points): 39 s on 4 vCPUs (AMD EPYC).", "Together these used 13 vCPU-minutes."]}}